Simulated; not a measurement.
{"formula": "C8H4ClN2OTl", "space_group": "P2_1/c", "property": "surface energy and band edges", "of": {"face": "(0 1 2)", "termination": "H, with TlH2 at 0.13 Å and C at 0.95 Å beneath it as cut"}, "method": {"name": "r²SCAN+rVV10 on a slab, with HSE06 for the band edges that are marked so", "program": "dft", "known_error": "In our tests on ten faces, ionisation energies were on average 0.4 eV off in HSE06 and 0.8 in r²SCAN, and up to 1.1 and 1.7 too low (MgO), and seven faces' affinities 0.3 and 0.4 eV off on average, and up to 0.9 and 1.2; the surface energy is untested."}, "notes": ["The band edges are the crystal's own, and leave out the face's states in the gap.", "Layers, chains or molecules can stay where the learned potential left them, with forces under the limit, so the outer atoms' moves are unsure.", "The cut isn't flat, but goes round some atoms.", "The cut breaks 3.6 Tl–N (2.94 to 3.00 Å) and 1.8 Tl–O (2.62 Å) bonds per nm², for the two new faces together.", "The slab is bare and stoichiometric. A learned potential (PET-OMat) chose its cut and starting positions, from which r²SCAN+rVV10 relaxed it, with its middle held. A reconstruction may have been missed.", "The remaining notes are on the crystal's structure and ground state.", "The gap in r²SCAN+rVV10 is typically 20 to 30% too narrow, by our tests."], "caution": "Some of these results are doubtful; see the notes after them.", "values": {"surface_energy_J_per_m2": 0.2, "ionisation_energy_eV": 5.13, "electron_affinity_eV": 2.58, "ionisation_energy_hse06_eV": 5.64, "electron_affinity_hse06_eV": 2.1, "gap_at_face_eV": 2.27, "filled_surface_states_above_valence_top_eV": 0.1, "empty_surface_states_below_conduction_bottom_eV": 0.18, "tensile_surface_stress_averaged_over_directions_N_per_m": 0.0, "outer_atoms_move_out_from_slab_middle_A": {"H": 0.01}}, "structure": {"cell": {"a": 3.709, "b": 10.909, "c": 20.762, "beta": 95.99}, "sites": [["Tl", "4e", 0.2455, 0.1208, 0.4272], ["C", "4e", 0.0215, 0.2302, 0.5965], ["C", "4e", 0.12, 0.1446, 0.1175], ["C", "4e", 0.1393, 0.106, 0.182], ["C", "4e", 0.1824, 0.1265, 0.6293], ["C", "4e", 0.2045, 0.059, 0.0713], ["C", "4e", 0.243, 0.5121, 0.7003], ["C", "4e", 0.3032, 0.5599, 0.5886], ["C", "4e", 0.3262, 0.595, 0.6533], ["O", "4e", 0.2483, 0.5994, 0.9776], ["N", "4e", 0.1902, 0.7131, 0.9574], ["N", "4e", 0.3123, 0.0355, 0.6494], ["H", "4e", 0.1966, 0.0887, 0.0214], ["H", "4e", 0.2586, 0.5379, 0.7508], ["H", "4e", 0.3647, 0.6243, 0.5515], ["H", "4e", 0.4128, 0.6868, 0.6679], ["Cl", "4e", 0.0223, 0.2064, 0.2414]], "relaxed_in": "r²SCAN+rVV10", "starting_structure": "a measured one from the Crystallography Open Database", "slab": {"atoms": 204, "thickness_A": 22.5, "surface_cell": {"a": 3.71, "b": 30.08, "gamma": 92.9}}}, "ground_state": {"method": "r²SCAN+rVV10", "program": "dft", "energy_above_hull_meV_per_atom": 450, "magnetic_order": "none"}, "notes_on_the_results": {"notes": ["Relaxing moves Tl atoms by up to 2.9 Å, so the values are of a face that has rearranged, and may no longer end as it was cut.", "The values leave out spin–orbit coupling, which takes the crystal's gap from 2.55 to 2.55 eV, and can move both band edges.", "Another cut of this face gives 0.2 J/m².", "The remaining notes are on the crystal's structure and ground state.", "Its volume ends 5% smaller than in the measured structure from which it began. The calculation leaves out thermal and zero-point expansion."]}, "run_times": {"this_property": ["The learned potential PET-OMat, first guess at the structure, which DFT may not use (68 atoms): 23 s on 4 vCPUs (Intel Xeon).", "The learned potential PET-OMat, screening and relaxations of candidate slabs, 6 runs: from 9 s (at most 128 atoms) to 15 min (at most 200 atoms, 2 faces) on 16 vCPUs, summing to 36 min.", "r²SCAN+rVV10 relaxation in a fixed cell, 8 runs (cell with vacuum): from 86 s (68 atoms, 10 k-points, 16 steps) to 18 min (204 atoms, 5 k-points, 22 steps) on 16 vCPUs, summing to 36 min.", "r²SCAN+rVV10 single point, 15 runs: from 11 s (68 atoms, 24 k-points) to 64 s (204 atoms, 6 k-points, cell with vacuum) on 16 vCPUs (AMD EPYC), summing to 7.8 min.", "r²SCAN+rVV10 single point with band energies, 6 runs: from 11 s (68 atoms, 10 k-points, bands at 1 k-point) to 2.3 min (204 atoms, 6 k-points, bands at 16 k-points, cell with vacuum) on 16 vCPUs (AMD EPYC), summing to 8.3 min.", "HSE06 single point with band energies (68 atoms, 10 k-points, bands at 3 k-points): 39 s on 32 vCPUs (AMD EPYC).", "HSE06 single point, 4 runs (cell with vacuum): from 70 s (68 atoms, 8 k-points) to 6.1 min (136 atoms, 4 k-points) on 16 vCPUs (AMD EPYC), summing to 17 min.", "Together these used 29 vCPU-hours.", "These runs were for 4 cuts of its faces together."]}}